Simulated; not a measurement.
{"film": "amorphous sp²-bonded BN", "guest": "W", "method": "Plane-wave PAW DFT in our DFT code, at Γ, in fixed periodic cells with one added atom of the guest. Many starts were proposed by a learned potential, and r²SCAN found every structure here, with a cutoff of 330 eV, coarse grids and a held total spin. Energies are single points at those structures, with a free spin and the program's search for lower electronic states, in r²SCAN, r²SCAN+rVV10 and PBEsol at 570 eV, and in HSE06 and DD-PBE0 at 510 eV. (The cutoffs are smooth, and the program's warnings quote their upper ends, 10% higher.) Another method may prefer another site, spin or path than r²SCAN's. DD-PBE0 is PBE0 with 1/ε∞ of exact exchange, here 0.27. A full shell with a wide gap was tested for a magnetic state only in r²SCAN. There is no spin–orbit coupling, and no thermal or zero-point term. A cell's highest filled and lowest empty Kohn–Sham levels are given where they lie at the guest, shifted for its images, which can put them outside the gap.", "cells": "The film is modelled by 5 periodic cells, with no surface, which were chosen from 12 for a low energy and a wide gap. Each was built from chosen groups, with no dangling bond, by Wooten, Winer and Weaire's bond switching on our own rough springs, at a chosen 2.1 g/cm³, so its chemistry is assumed, and a deposited film has more defects. The learned potential PET-MAD-S 1.6 then relaxed each, with or without a brief anneal, and kept whichever of 20 or more local disturbances lowered it, and r²SCAN+rVV10 relaxed it to zero stress. This record uses 3 of them.", "check_against_measurements": "We found no measured energy of solution or charge level to check these against. Ten ions' bonds in silica, two silicate glasses and As₂Se₃ were a mean of 3.7% from those in X-ray absorption, and mostly too long, which missed our mark of 3%. The measured ions have compensating charges nearby, which these lack, and six are in a glass of another composition.", "known_errors": "Cells scatter by a median 0.14 eV, and in 10 trials another seed's first search moved the stablest energy by a mean of 0.15 eV (each about 6% of a typical one), and at worst by 0.65 eV. In cells four times as large, 9 energies at charge +1 moved by a mean of 0.02 eV (about 1%), 16 at +2 by 0.10 eV (2%), and 10 at higher charges by 0.25 eV (5%), and at worst by 0.53 eV. About a tenth of charged sites have a potential that is centred away from the guest, and can be further off. VASP's r²SCAN, at the same structures, differed from 21 energies of solution by a mean of 0.04 eV (1.5%). A search twice as hard found a site over 0.1 eV lower for 16 of 81 charges, and ended that much higher for 3. Real films have rarer and deeper sites, and other defects, than a few small cells do, and their density may differ.", "film_alone": {"atoms_in_a_cell": {"B": 66, "N": 66}, "density_g_per_cm3": 2.14, "r²SCAN_permittivity_at_Γ_as_a_median_of_three_cells": {"static": 5.74, "optical": 3.69}, "gap_at_Γ_eV": {"r²SCAN": 2.53, "r²SCAN+rVV10": 2.5, "PBEsol": 1.99, "HSE06": 3.39, "DD-PBE0": 4.33}, "flaws_summed_over_these_cells": {"B with 4 bonds": 2}}, "definitions": "An energy of solution is that of moving one atom from its own crystal (bcc W, relaxed in each semilocal method on a dense mesh), or from the vacuum, to the lowest site found in a cell. Any electrons go to or from the middle of that method's gap. A real contact sets another Fermi level, and each eV higher adds the charge × 1 eV, so a negative energy needn't mean that the metal dissolves. A charge is the whole cell's, and needn't be the guest's oxidation state. Its images are corrected by Kumagai and Oba's scheme. Charges from 0 to +3 were tried. A learned potential relaxed over 100 starts in a cell, in its voids and its bonds, and at each charge r²SCAN relaxed the lowest few and some others. The guest replaces no atom, so a slow reaction with the film could end lower. A charge has values only if r²SCAN leaves no loose electron, hole or spin in the film in at least half of the cells, though the film's own bonds may take up or give a pair of electrons. A level under 0 or over the gap lies in a band. Two of the film's atoms count as bonded up to 0.33 Å over their covalent radii's sum, unless both are Si, Ge, B or P and they share two or more N, O or C neighbours. A bond is listed as broken or made only if their distance also changes by over 0.5 Å, and a metal's contacts with metals, Si or Ge aren't listed.", "stablest_charge_at_mid-gap": {"r²SCAN": "0", "r²SCAN+rVV10": "0", "PBEsol": "0", "HSE06": "+1", "DD-PBE0": "+1"}, "references'_moments_μB": {"the_free_atom": 6.0}, "mean_charge_levels_over_the_valence_edge_eV": {"r²SCAN": {"+3/+2": -0.54, "+1/0": 1.21}, "r²SCAN+rVV10": {"+3/+2": -0.54, "+2/+1": 0.1, "+1/0": 1.21}, "PBEsol": {"+3/+2": -0.5, "+2/+1": -0.27, "+1/0": 0.69}, "HSE06": {"+3/+2": -0.03, "+2/+1": 0.75, "+1/0": 1.9}, "DD-PBE0": {"+3/+2": 0.43, "+2/+1": 1.25, "+1/0": 2.43}}, "methods_agree_on": {"the_stablest_charge": false, "the_sign_from_its_crystal": true, "the_sign_from_the_free_atom": true}, "by_charge": {"+3": {"mean_from_its_crystal_eV": {"r²SCAN": 4.16, "r²SCAN+rVV10": 4.11, "PBEsol": 3.9}, "mean_from_the_free_atom_eV": {"r²SCAN": -3.77, "r²SCAN+rVV10": -4.25, "PBEsol": -5.24, "HSE06": -4.06, "DD-PBE0": -4.09}, "r²SCAN_lowest_sites": {"cell 2": {"from_its_crystal_eV": 5.67, "charge_correction_in_that_eV": 2.18, "film's_bonds_changed": {"broken": {"B–N": 3}, "made": {"B–N": 4}}, "guest's_Bader_charge_e": 1.76, "cell's_moment_μB": 1.0, "guest's_Hirshfeld_moment_μB": 0.92, "lowest_empty_level": {"over_the_film's_valence_edge_eV": -1.16, "share_on_the_guest": 0.5}}, "cell 3": {"charge_correction_in_that_eV": 2.06, "film's_bonds_changed": {"broken": {"B–N": 5}, "made": {"B–N": 4}}, "neighbours_Å": "N 1.95, N 2.00, B 2.14, N 2.16, N 2.42, B 2.82, N 2.90", "guest's_Bader_charge_e": 1.86, "cell's_moment_μB": 1.0, "guest's_Hirshfeld_moment_μB": 0.82, "lowest_empty_level": {"over_the_film's_valence_edge_eV": -0.61, "share_on_the_guest": 0.58}}}}}, "doubts": ["Some of these results are doubtful; see the notes after them."], "notes_on_the_results": {"doubts": ["No lower charge than the stablest was tried.", "At charge 0 in cell 1, a site that was lower only by the film's own settling was passed over.", "At charge 0 in cell 2, the charge may only just stay at the guest, as it didn't in the search's first look, which can have been at another site.", "At charge 0 in cell 2, the film ends 1.46 eV lower in r²SCAN once the guest is taken out again, and that gain isn't counted.", "At charge +1 in cell 1, a site that was lower only by the film's own settling was passed over.", "At charge +1 in cell 2, the film ends 1.92 eV lower in r²SCAN once the guest is taken out again, and that gain isn't counted.", "At charge +1, the cells' sites rank quite differently in PBEsol than in r²SCAN, so the mean there is probably too high, and its levels unsure.", "At charge +2 in cell 1, a site that was lower only by the film's own settling was passed over.", "At charge +2 in cell 2, the film is close to its structure at another charge, which ends 1.92 eV lower in r²SCAN once the guest is taken out, and that gain isn't counted here either.", "At charge +2, the cells' sites rank quite differently in PBEsol than in r²SCAN, so the mean there is probably too high, and its levels unsure.", "At charge +3 in cell 1, a site that was lower only by the film's own settling was passed over.", "At charge +3 in cell 2, the film ends 1.92 eV lower in r²SCAN once the guest is taken out again, and that gain isn't counted."]}, "run_times": ["the guest's starting places, by geometry alone, 3 runs: 13 to 24 s each on 4 vCPUs (AMD EPYC 9755, Intel Xeon).", "relaxations with a learned potential, and not DFT, 24 runs (133 atoms): 8 to 37 s each on one shared H100.", "relaxations at each charge, in r²SCAN at the searches' cutoff, in our DFT code, 3 runs (133 atoms): 272 to 333 s each on one H100.", "single points in r²SCAN, then r²SCAN+rVV10, then PBEsol, with the search for lower states, in our DFT code, 15 runs (132 to 133 atoms): 33 to 482 s each on 8 vCPUs (AMD EPYC, AMD EPYC 9755).", "single points in HSE06, then DD-PBE0, with the search for lower states, in our DFT code, 3 runs (132 atoms): 12 to 15 s each on one H200.", "relaxations at each charge, in r²SCAN at the searches' cutoff, in our DFT code, 4 runs (133 atoms): 2,902 to 4,920 s each on 4 vCPUs (AMD EPYC, AMD EPYC 9755).", "relaxations of the film with the guest taken out, in r²SCAN at the searches' cutoff, in our DFT code, 13 runs (132 atoms): 69 to 710 s each on 4 vCPUs (AMD EPYC, AMD EPYC 9755).", "single points in r²SCAN, with the search for lower states, in our DFT code, 13 runs (132 atoms): 43 to 290 s each on 8 vCPUs (AMD EPYC 9755).", "single points in HSE06, then DD-PBE0, with the search for lower states, in our DFT code, 12 runs (133 atoms): 24 to 40 s each on one H100.", "the free atom in r²SCAN, in our DFT code (1 atoms): 44 s on 8 vCPUs (AMD EPYC).", "the free atom in r²SCAN+rVV10, in our DFT code (1 atoms): 45 s on 8 vCPUs (AMD EPYC).", "the free atom in PBEsol, in our DFT code (1 atoms): 18 s on 8 vCPUs (AMD EPYC).", "the free atom in HSE06, in our DFT code (1 atoms): 46 s on 8 vCPUs (AMD EPYC).", "the free atom in DD-PBE0, in our DFT code (1 atoms): 240 s on 8 vCPUs (Intel Xeon).", "the guest's own crystal, relaxed in r²SCAN, in our DFT code (1 atoms): 10 s on 8 vCPUs (AMD EPYC).", "the guest's own crystal, relaxed in r²SCAN+rVV10, in our DFT code (1 atoms): 9 s on 8 vCPUs (AMD EPYC).", "the guest's own crystal, relaxed in PBEsol, in our DFT code (1 atoms): 8 s on 8 vCPUs (AMD EPYC)."]}